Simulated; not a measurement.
{"formula": "Fr2PtH6", "space_group": "Fm-3m", "property": "electric field gradients and quadrupole couplings", "method": {"name": "r²SCAN", "program": "dft", "known_error": "In our tests on 74 crystals, 83 quadrupole couplings of various elements lay typically 10% from the measured ones, and within 25% four times in five, though small ones can be far off."}, "notes": ["The gradients are for atoms at rest. Vzz is the tensor's principal value of largest size. A coupling is the size of eQVzz/h, for the isotope's tabulated quadrupole moment Q (Stone, IAEA, INDC(NDS)-0833, 2021).", "Spin–orbit coupling is left out, which can move the gradients at and beside Pt. In our tests it moved some heavy elements' by next to nothing, and Bi's in Bi₂Se₃ by over half.", "Our tests had no ²H.", "The remaining notes are on the crystal's structure and ground state.", "Nearly all the compounds of Fr from which the hull is built are copies of like elements' compounds, so a missing competing phase is likelier than usual.", "The gap in r²SCAN is typically 20 to 30% too narrow, by our tests."], "values": {"sites": {"Fr": {"Vzz_1e21_V_per_m2": 0.0}, "Pt": {"Vzz_1e21_V_per_m2": 0.0}, "H": {"Vzz_1e21_V_per_m2": 1.3, "asymmetry": 0.0, "Vzz_axis": "along ⟨100⟩ (towards a neighbouring Pt)", "isotope": "2H", "quadrupole_coupling_size_MHz": 0.09, "highest_NQR_line_MHz": 0.068}}}, "structure": {"cell": {"a": 9.158}, "sites": [["Fr", "8c", 0.25, 0.25, 0.25], ["Pt", "4a", 0, 0, 0], ["H", "24e", 0.1793, 0, 0]], "relaxed_in": "r²SCAN", "starting_structure": "a guess, made by putting other elements into another crystal's structure, with its cell estimated from like compounds, by learned potentials and a fit to DFT's volumes"}, "ground_state": {"method": "r²SCAN", "program": "dft", "energy_above_hull_meV_per_atom": 0, "magnetic_order": "none"}, "notes_on_the_results": {"notes": ["Among the atoms of H, Vzz lies along 3 different directions."]}, "run_times": {"this_property": ["r²SCAN single point with electric field gradients (9 atoms, 6×6×6 k-mesh): 7 s on 4 vCPUs (Intel Xeon)."]}}